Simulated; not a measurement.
{"property": "core-level binding energies and their shifts (XPS)", "surface": "bare C54-TiSi₂(001)", "species": "SiH(NMe2)3 (tris(dimethylamino)silane), adsorbed whole. 1 of its H is bonded to 1 Ti of the surface.", "structure_from": "r²SCAN+rVV10 in our DFT code relaxed it, after a search with a learned potential. It's the lowest structure found in which the adsorbate stays whole, and its reactions, which may lead lower, weren't searched for. In that functional it lies at -1.31 eV from the clean slab and the free adsorbate.", "series": ["Core levels after adsorption of the dimethylaminosilanes on bare C54-TiSi₂(001), changing the number of amino groups", "Core levels after adsorption of SiH(NMe2)3 on bare silicides and aluminides, changing the compound"], "slab": "The slab was cut from the bulk crystal, with 4 atomic layers. The lowest 2 are held at the bulk's places. Here its cell has 32 Ti, 65 Si, 19 H, 6 C and 3 N in all, on 1.57 nm², which makes 0.64 of the added species per nm². This four-layer slab takes a slight (2×1) distortion, which is calculated and not a measured one. The clean face is metastable, as a rearranged form of a slab of 96 atoms lies about 1.1 eV lower in r²SCAN+rVV10.", "definition": "A binding energy is the energy that takes one electron out of that atom's core shell, with the other electrons relaxed and the nuclei held, as in the main line of an X-ray photoelectron spectrum (XPS). It counts from the Fermi level. For a shift from a gas, the clean face's work function is added. A shift is this line less the other, so that a positive one is a higher binding energy. Its initial-state part is the change in the depth of the shell's Kohn–Sham level without a hole, and its final-state part is the rest, which is negative where the hole is better screened. Satellites, multiplets and vibrations are left out.", "method": "Plane-wave PAW DFT in VASP 6.6.1, in r²SCAN, RPBE and PBEsol, all on that one structure, with a cutoff of 450 eV, real-space projectors, Gaussian smearing of 0.15 eV, a Γ-centred 3×3 mesh, and the Coulomb kernel cut off across the vacuum. The PAW files are Ti_sv, Si_GW, H, C and N_GW. Each energy is the difference of two self-consistent total energies, with and without the hole (ΔSCF). The hole is spherical and has no spin, and the rest of the core is frozen. The runs have no spin. The electron goes to the Fermi level. Our own classical correction, for a charge and its mirror image with the calculated dipole, takes out the repulsion of the hole's periodic images. Charges are Bader's, from critic2, and count the hole's own. They're only a rough guide to a shift, since a hole makes its atom's basin swell, and the border between two atoms of one element moves easily. So a species' gain of Bader electrons overstates what the hole draws from the slab, most of all where its atom is bonded to the surface. A bond here is a distance within about 0.4 Å of the sum of two covalent radii.", "scale": "The calculation gives only differences, so each functional is made to match one measured line of each element, which no shift depends on: Si 2p3/2 at 107.1 eV in SiH4 gas (our estimate from the 107.3 eV that Ozaki et al., 2016 give for Si 2p, which we take for the doublet's centre); N 1s at 405.52 eV in NH3 gas (as given by Jana and Herbert, 2023); C 1s at 290.84 eV in CH4 gas (as given by Wang and Chong, 2025); Ti 2p3/2 at 453.8 eV from the Fermi level in titanium (as given by the X-Ray Data Booklet).", "known_errors": "Our lab check was on faces of metals, clean and with atoms or small molecules. r²SCAN missed 19 measured shifts of the substrate's own top atoms by 0.07 eV on average, or 20% of their mean size (RPBE by 0.06 eV and PBEsol by 0.06 eV), and by 0.1 at most, and had the right sign in 15 of the 15 of 0.2 eV or more. It missed 34 binding energies by 0.20 eV on average, or 0.05% (RPBE by 0.26 eV and PBEsol by 0.27 eV), and by 0.7 at most. In a change of those from one species or surface to another it missed by 0.29 eV, or 23% of the changes' mean size. That met our own marks. It had no case like this one, with such a species on this sort of substrate, so these values' errors may be larger. The scale of Ti is set in a metallic crystal, and carries over to other materials less well. On such scales r²SCAN's binding energies of gases were off from measurements by -0.1 to +0.1 eV for Sn, -1.2 to -0.3 eV for Ti, -1.1 to -0.3 eV for Cr, +0.3 to +0.4 eV for Fe and +0.2 to +0.9 eV for Co (at most 0.3%), and no other element was tested. A distance between such a line and another element's has that error too, and shifts between like compounds should be surer. On the molecules by which we chose the PAW files, r²SCAN's shifts differed on average from those of all-electron PySCF, whose whole core relaxes, by 0.18 eV for Si (7%; 6 molecules; 0.11 eV in the final-state part alone), 0.04 eV for N (1%; 8 molecules; 0.02 eV in the final-state part alone), 0.05 eV for C (1%; 10 molecules; 0.03 eV in the final-state part alone) and 0.09 eV for Ti (3%; 3 molecules; 0.10 eV in the final-state part alone). In tests on Al, Cu or Ru, a line moved by 0.02 eV on average and 0.07 at most with the holes twice as far apart, at the same coverage (6 holes, in PBEsol); by 0.01 eV on average and 0.02 at most with a finer k-mesh (6 holes, in PBEsol); by 0.04 eV on average and 0.14 at most with a cutoff of 600 eV and exact projectors (6 holes, in r²SCAN). At the top of a tall species the holes' distance moved one by 0.11 eV. No thicker slab of a metal was tested. No shift of a surface species from a free molecule was checked against measurements, and such a one also has the error of the face's vacuum level. The lines are for this coverage, and include the field of the species in the other cells. In three PBEsol tests outside metals, a quarter of the coverage moved a line by 0.14 to 0.37 eV, or 14 to 27% of the species' change to the vacuum level. A line also depends on its structure: bonds 0.02 Å shorter moved one molecule's Hf 4f by 0.22 eV.", "substrate": {"about": "Its own lines are of a hole in a supercell of 108 atoms of the bulk crystal, at the slab's calculated lattice. The scales' crystals have lattices of their own, so even a pure metal's line can differ a little from the one that sets its scale.", "binding_energy_eV": {"Ti 2p3/2": {"r²SCAN": 453.35, "RPBE": 453.39, "PBEsol": 453.36}, "Si 2p3/2": {"r²SCAN": 98.97, "RPBE": 99.08, "PBEsol": 99.16}}, "clean_face's_work_function_eV": {"r²SCAN": 3.76, "RPBE": 3.66, "PBEsol": 3.84}, "work_function_with_the_species_in_r²SCAN_eV": 3.09}, "lines": [{"line": "Si 2p3/2", "atom": "Si1", "which_is": "Si in SiH(NMe2)3, bonded to H and 3 N", "atoms_like_it_with_itself": 1, "bond_lengths_ang": {"H": [1.52], "N": [1.7, 1.7, 1.72]}, "height_over_the_clean_face's_outermost_heavy_atom_ang": 3.3, "doubt": "With a hole in every cell the work function is under 2 eV, so the species probably draws too many electrons. In one such test, putting the holes twice as far apart cut those by 30%, and the line by 0.11 eV.", "binding_energy_eV": {"r²SCAN": 102.03, "RPBE": 101.94, "PBEsol": 101.82}, "shifts": [{"from": "the substrate's own line", "eV": {"r²SCAN": 3.06, "RPBE": 2.86, "PBEsol": 2.67}, "initial-state_part_in_r²SCAN_eV": 1.3, "final-state_part_in_r²SCAN_eV": 1.76}, {"from": "free SiH(NMe2)3's Si bonded to H and 3 N", "eV": {"r²SCAN": -0.37, "RPBE": -0.46, "PBEsol": -0.42}, "initial-state_part_in_r²SCAN_eV": 1.36, "final-state_part_in_r²SCAN_eV": -1.73}], "in_r²SCAN": {"bader_charge_without_and_with_the_hole_e": [2.99, 2.73], "species'_gain_of_bader_electrons_with_the_hole": 0.35, "correction_for_the_hole's_images_already_included_eV": -0.08}}, {"line": "N 1s", "atom": "N2", "which_is": "N in SiH(NMe2)3, bonded to 2 C and Si", "atoms_like_it_with_itself": 3, "bond_lengths_ang": {"C": [1.45, 1.45], "Si": [1.7]}, "height_over_the_clean_face's_outermost_heavy_atom_ang": 3.6, "doubt": "With a hole in every cell the work function is under 2 eV, so the species probably draws too many electrons. In one such test, putting the holes twice as far apart cut those by 30%, and the line by 0.11 eV.", "binding_energy_eV": {"r²SCAN": 399.43, "RPBE": 399.41, "PBEsol": 399.48}, "shifts": [{"from": "free SiH(NMe2)3's N bonded to 2 C and Si", "eV": {"r²SCAN": -0.56, "RPBE": -0.62, "PBEsol": -0.59}, "initial-state_part_in_r²SCAN_eV": 1.04, "final-state_part_in_r²SCAN_eV": -1.6}], "in_r²SCAN": {"bader_charge_without_and_with_the_hole_e": [-1.58, -1.35], "species'_gain_of_bader_electrons_with_the_hole": 0.28, "range_of_the_like_atoms'_initial-state_shifts_from_this_one_eV": [-0.16, 0.27], "correction_for_the_hole's_images_already_included_eV": -0.11}}, {"line": "C 1s", "atom": "C3", "which_is": "C in SiH(NMe2)3, bonded to 3 H and N", "atoms_like_it_with_itself": 5, "bond_lengths_ang": {"H": [1.09, 1.1, 1.1], "N": [1.46]}, "height_over_the_clean_face's_outermost_heavy_atom_ang": 3.7, "doubt": "With a hole in every cell the work function is under 2 eV, so the species probably draws too many electrons. In one such test, putting the holes twice as far apart cut those by 30%, and the line by 0.11 eV.", "binding_energy_eV": {"r²SCAN": 286.48, "RPBE": 286.42, "PBEsol": 286.34}, "shifts": [{"from": "free SiH(NMe2)3's C bonded to 3 H and N", "eV": {"r²SCAN": -0.9, "RPBE": -0.98, "PBEsol": -0.93}, "initial-state_part_in_r²SCAN_eV": 0.83, "final-state_part_in_r²SCAN_eV": -1.73}], "in_r²SCAN": {"bader_charge_without_and_with_the_hole_e": [0.39, -0.77], "species'_gain_of_bader_electrons_with_the_hole": 0.36, "range_of_the_like_atoms'_initial-state_shifts_from_this_one_eV": [-0.27, 0.01], "correction_for_the_hole's_images_already_included_eV": -0.08}}, {"line": "C 1s", "atom": "C4", "which_is": "C in SiH(NMe2)3, bonded to 3 H and N", "atoms_like_it_with_itself": 1, "bond_lengths_ang": {"H": [1.09, 1.1, 1.12], "N": [1.44]}, "height_over_the_clean_face's_outermost_heavy_atom_ang": 2.8, "binding_energy_eV": {"r²SCAN": 286.34, "RPBE": 286.25, "PBEsol": 286.2}, "shifts": [{"from": "free SiH(NMe2)3's C bonded to 3 H and N", "eV": {"r²SCAN": -1.0, "RPBE": -1.11, "PBEsol": -1.04}, "initial-state_part_in_r²SCAN_eV": 1.31, "final-state_part_in_r²SCAN_eV": -2.31}], "in_r²SCAN": {"bader_charge_without_and_with_the_hole_e": [0.37, -0.78], "species'_gain_of_bader_electrons_with_the_hole": 0.37, "correction_for_the_hole's_images_already_included_eV": -0.04}}, {"line": "Ti 2p3/2", "atom": "Ti5", "which_is": "surface Ti bonded to H and 8 Si", "atoms_like_it_with_itself": 1, "bond_lengths_ang": {"H": [2.02], "Si": "2.54 to 2.86"}, "height_over_the_clean_face's_outermost_heavy_atom_ang": 0.0, "binding_energy_eV": {"r²SCAN": 453.82, "RPBE": 453.82, "PBEsol": 453.79}, "shifts": [{"from": "the substrate's own line", "eV": {"r²SCAN": 0.47, "RPBE": 0.43, "PBEsol": 0.43}, "initial-state_part_in_r²SCAN_eV": 0.82, "final-state_part_in_r²SCAN_eV": -0.35}], "in_r²SCAN": {"bader_charge_without_and_with_the_hole_e": [1.24, 0.84], "correction_for_the_hole's_images_already_included_eV": 0.0}}], "agreement_of_the_functionals": {"shifts_whose_sign_they_agree_on": 6, "shifts_whose_sign_they_disagree_on": 0, "their_mean_span": "0.13 eV, or 12% of the shifts' mean size"}, "clean_face's_top_atoms'_binding_energies_in_r²SCAN_eV": ["Si bonded to 2 Si and 4 Ti, 0.1 Å deep: 99.04", "Ti bonded to 8 Si, 0.1 Å deep: 453.74", "Ti bonded to 10 Si, 2.2 Å deep: 453.35", "Ti bonded to 10 Si, 2.1 Å deep: 453.68", "Si bonded to 2 Si and 5 Ti, 2.2 Å deep: 99.11"], "structure": {"about": "In Å, with z along the outward normal. The atoms with lines are numbered, and the rest of the species and the slab's nearest atoms follow.", "cell_ang": [[12.547, 0.0, 0.0], [-1.763, 12.492, 0.0], [0.0, 0.0, 23.0]], "atoms": ["Si1 0.00 0.00 0.00", "N2 0.42 -1.60 0.37", "C3 -2.38 1.34 0.43", "C4 -2.65 -0.87 -0.48", "Ti5 1.09 0.47 -3.28", "H 0.72 0.37 -1.29", "C 1.80 -2.02 0.21", "C -0.41 -2.62 0.98", "H 2.26 -2.26 1.18", "H 2.40 -1.24 -0.26", "H 1.87 -2.92 -0.43", "H -1.37 -2.21 1.28", "H 0.08 -3.03 1.87", "H -0.59 -3.46 0.29", "N -1.71 0.13 -0.02", "H -2.15 -1.73 -0.91", "H -3.35 -0.40 -1.21", "H -3.31 -1.22 0.32", "H -2.99 1.76 -0.37", "H -1.65 2.09 0.73", "H -3.04 1.13 1.28", "C 0.50 1.06 2.46", "N 0.70 1.16 1.03", "C 1.27 2.43 0.61", "H 0.12 0.06 2.72", "H -0.22 1.80 2.84", "H 1.44 1.20 2.99", "H 2.23 2.60 1.12", "H 1.45 2.43 -0.46", "H 0.61 3.28 0.84", "Ti -3.19 -1.15 -3.31", "Si 0.70 1.80 -5.41", "Si 1.64 -0.82 -5.46", "Si 2.01 -1.95 -3.36", "Si 3.00 2.41 -3.26", "Si -1.58 1.22 -3.37", "Si 3.85 0.04 -3.25", "Si 0.27 3.17 -3.25", "Si -4.10 1.29 -3.34", "Si -0.50 -1.89 -3.35", "Ti -1.05 -0.34 -5.36", "Si -2.37 -3.85 -3.25", "Ti 3.44 1.22 -5.47", "Si -5.95 -0.72 -3.25", "Ti -2.47 3.62 -3.33", "Ti 0.37 -4.30 -3.34"]}, "run_times": ["the ground state of a slab in VASP, in PBEsol and then RPBE and then r²SCAN (125 atoms): 2,850 s on 16 vCPUs (AMD EPYC).", "a core hole of a slab in VASP, in PBEsol and then RPBE and then r²SCAN, 5 runs (125 atoms): 2,801 to 3,801 s each on 16 vCPUs (AMD EPYC, Intel Xeon)."]}